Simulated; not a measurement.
{"formula": "MgGa2S4", "space_group": "P-42m", "property": "refractive index and optical absorption", "method": {"name": "r²SCAN by independent particles, moved to HSE06's gap, without excitons, local fields, phonons or spin–orbit coupling", "program": "dft", "known_error": "In our tests on 54 crystals with direct gaps over 1.2 eV, it missed the refractive index measured below the gap by 3% on average, while Abbe numbers were about a quarter too high, and absorption near the edge was often only half the measured."}, "notes": ["The onsets share the error of HSE06's gap. In our tests on 150 semiconductors to which it gave 1 to 4 eV, HSE06 missed the measured gap by 0.3 eV on average, and was up to about 1 eV too narrow in ionic ones.", "The remaining notes are on the crystal's structure and ground state.", "The gap in r²SCAN is typically 20 to 30% too narrow, by our tests."], "values": {"refractive_index_at_long_wavelengths": 2.21, "electronic_permittivity": 4.9, "refractive_index_at_589_nm": 2.3, "refractive_index_at_589_nm_by_polarisation": {"across c": 2.3, "along c": 2.29}, "birefringence_at_long_wavelengths": 0.013, "birefringence_at_589_nm": 0.018, "abbe_number": 19, "onset_of_direct_absorption_at_1_per_μm_eV": 3.35, "onset_above_band_gap_eV": 0.1, "onset_of_direct_absorption_at_10_per_μm_eV": 4.54, "direct_absorption_at_589_nm_per_μm": 0, "efficiency_of_an_ideal_solar_cell_0.5_μm_thick_by_direct_absorption_percent": 1.9}, "structure": {"cell": {"a": 5.199, "c": 5.698}, "sites": [["Mg", "1a", 0, 0, 0], ["Ga", "2f", 0.5, 0, 0.5], ["S", "4n", 0.264, 0.264, 0.2596]], "relaxed_in": "r²SCAN", "starting_structure": "a calculated one from the Alexandria database"}, "ground_state": {"method": "r²SCAN", "program": "dft", "energy_above_hull_meV_per_atom": 23, "magnetic_order": "none"}, "notes_on_the_results": {"notes": ["Every transition is moved up by 0.62 eV, which makes the least direct gap 3.27 eV, as in HSE06. The band gap in HSE06 is 3.25 eV, and without phonons nothing is absorbed between the two.", "The transition across r²SCAN's least direct gap, at Γ, is allowed: its Kane energy 2|p|²/m is 3.06 eV, as a mean over polarisations (4.6 across c and 0.00 along c). That is summed over the 2 transitions within about 0.03 eV of the lowest.", "Some polarisation reaches 1 per μm at 3.31 eV, and at 3.62 eV all of them do, a spread of 0.30 eV. By axis, it is first reached at 3.31 eV across c and 3.62 eV along c.", "Up to 10 eV, the mean ε₂, smoothed by 0.1 eV, has peaks of 10 at 7.5 eV and 9.3 at 8.6 eV.", "The remaining notes are on the crystal's structure and ground state.", "The crystal lies 23 meV per atom above another structure of this formula, one from the Materials Project in space group C2/c."]}, "run_times": {"this_property": ["HSE06 single point with band energies (7 atoms, 54 k-points, bands at 5 k-points): 11 s on 16 vCPUs (AMD EPYC).", "r²SCAN single point with independent-particle optics (7 atoms, 108 k-points, 60 bands, k·p interpolation between the k-points): 26 s on 4 vCPUs (AMD EPYC).", "r²SCAN single point with independent-particle optics (7 atoms, 108 k-points, 1 k-point for the optics, 14 empty bands): 6 s on 4 vCPUs (Intel Xeon).", "Together these used 5.1 vCPU-minutes."]}}